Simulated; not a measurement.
{"material": "AlP₀.₈₇₅Sb₀.₁₂₅/Si₀.₀₆₂₅Ge₀.₉₃₇₅ on Ge(110)", "family": "junctions between semiconductors of different families", "design": {"substrate": "Ge", "face": "110", "first": "AlP0.875Sb0.125", "second": "Si0.0625Ge0.9375"}, "junction": "AlP₀.₈₇₅Sb₀.₁₂₅/Si₀.₀₆₂₅Ge₀.₉₃₇₅ on Ge(110)", "substrate": "Ge", "face": "110", "method": "VASP. Each layer is strained to the substrate's lattice and relaxed in r²SCAN+rVV10. Its band edges are HSE06's, plus the shift that spin–orbit coupling gives the valence edge in r²SCAN. A superlattice of the two, relaxed in r²SCAN, lines them up. An alloy's conduction edge is the centre of its lowest unfolded valley. Its valence edge comes from the centre of its cell's three top levels, split again by the standard three-band formula, with its parents' calculated splitting under this strain and the cell's own strength of spin–orbit coupling.", "check_against_measurements": {"summary": "Against 14 measured junctions between families, the barrier for holes missed by 0.38 eV on average and by up to 0.75. Ten have germanium or its tin alloy as one side, six of them from one laboratory, and all ten steps came out too large in size. Only two join a III–V to a II–VI, and both came out about 0.2 eV too small. The other two, with silicon and copper chloride, came out 0.6 eV too small, and silicon-rich layers were left out of these rules after that was seen. Ten were measured on (001), where the offset depends on the interface's make-up, and all were calculated on (110). Barriers for electrons missed by 0.34 on average, their changes were no better than predicting none, and the gaps weren't scored.", "properties": {"barrier for holes": {"bar": "missed, with values 0.38 eV off on average against a bar of 0.34, though its error in a change is 0.17 where predicting no change has 0.49", "least_change_taken_as_resolved": "0.65 eV"}}, "failed": {"barrier for electrons": "an error in a change of 0.34 eV, against a bar of 0.17 and 0.33 for predicting no change"}}, "limits": "The atoms are at rest and the interfaces abrupt. Each layer is taken as coherent and uniform, whether or not it could be grown so. This method's gaps are mostly too small, by up to about 0.3 eV in cubic III–V compounds, 0.5 in cubic II–VI ones and 0.9 in ZnO, so it can close a narrow gap that is really open. Real interfaces between families mix and dope each other, which is left out. Against the centre of the top levels in cells of 256 atoms, in r²SCAN without spin–orbit coupling, an alloy's valence edge was mostly within 0.04 eV, but up to 0.12 too low in alloys of very unlike anions, whose highest, partly localised level lay up to 0.18 above it. The small cell also mixes the valleys, so the conduction edge can lie 0.3 eV above the cell's lowest level, and is then uncertain by about 0.1.", "definition": "A barrier is the step in energy that a carrier meets in passing from the first layer into the second, as the mean of the superlattice's two interfaces. For electrons it is the second layer's conduction edge less the first's, and for holes the first layer's valence edge less the second's.", "barriers_eV": {"HSE06": {"electrons": 0.219, "holes": -1.131}, "HSE06 with spin–orbit coupling": {"electrons": 0.219, "holes": -1.163}}, "alignment_as_calculated": "of type II, with electrons in the first layer and holes in the second, whose edges lie 0.52 eV apart (within the method's error of touching), though its smaller barrier is near enough to zero for the method's error to change the type", "first_layer": {"material": "AlP0.875Sb0.125", "cell": "one special quasirandom structure of 32 atoms", "unstrained_a_by_Vegards_law_A": 5.551, "mean_strain_in_plane_percent": 1.78, "strain_along_growth_axis_percent": -1.07, "mean_tensile_stress_in_plane_GPa": 3.2, "mean_bond_lengths_A": {"Al–P": 2.402, "Al–Sb": 2.595}, "band_gap_eV": {"HSE06": 1.735, "HSE06 with spin–orbit coupling": 1.684}, "HSE06_valleys_above_conduction_edge_eV": {"X": [0.02, 0.0, 0.04], "Δ": [0.15, 0.16, 0.17], "L": [0.94, 0.88, 1.19, 1.15], "Γ": [1.31]}, "splitting_of_top_two_valence_bands_from_its_parents_under_this_strain_eV": 0.164, "small_cells_own_highest_level_above_the_valence_edge_eV": 0.095, "structure_before_relaxing": {"cell_A": [[7.99, 0.0, 0.0], [0.0, 11.3, 0.0], [0.0, 0.0, 7.767]], "symbols": ["Al", "P", "Al", "P", "Al", "P", "Al", "P", "Al", "P", "Al", "P", "Al", "P", "Al", "P", "Al", "P", "Al", "P", "Al", "Sb", "Al", "P", "Al", "P", "Al", "P", "Al", "P", "Al", "Sb"], "positions_A": [[0.0, 0.0, 0.971], [0.0, 1.412, 2.913], [1.998, 2.825, 2.913], [1.998, 4.238, 0.971], [0.0, 0.0, 4.855], [0.0, 1.412, 6.797], [1.998, 2.825, 6.797], [1.998, 4.238, 4.855], [0.0, 5.65, 0.971], [0.0, 7.062, 2.913], [1.998, 8.475, 2.913], [1.998, 9.888, 0.971], [0.0, 5.65, 4.855], [0.0, 7.062, 6.797], [1.998, 8.475, 6.797], [1.998, 9.888, 4.855], [3.995, 0.0, 0.971], [3.995, 1.412, 2.913], [5.993, 2.825, 2.913], [5.993, 4.238, 0.971], [3.995, 0.0, 4.855], [3.995, 1.412, 6.797], [5.993, 2.825, 6.797], [5.993, 4.238, 4.855], [3.995, 5.65, 0.971], [3.995, 7.062, 2.913], [5.993, 8.475, 2.913], [5.993, 9.888, 0.971], [3.995, 5.65, 4.855], [3.995, 7.062, 6.797], [5.993, 8.475, 6.797], [5.993, 9.888, 4.855]]}, "structure_after_relaxing": {"cell_A": [[7.99, 0.0, 0.0], [0.0, 11.3, 0.0], [0.0, 0.0, 7.766]], "symbols": ["Al", "P", "Al", "P", "Al", "P", "Al", "P", "Al", "P", "Al", "P", "Al", "P", "Al", "P", "Al", "P", "Al", "P", "Al", "Sb", "Al", "P", "Al", "P", "Al", "P", "Al", "P", "Al", "Sb"], "positions_A": [[0.01, -0.01, 0.982], [0.024, 1.463, 2.888], [1.991, 2.849, 2.888], [1.976, 4.292, 0.998], [0.133, 0.115, 4.852], [0.029, 1.464, 6.826], [1.871, 2.967, 6.814], [1.977, 4.287, 4.827], [0.02, 5.64, 0.992], [0.024, 7.035, 2.892], [1.973, 8.43, 2.904], [1.976, 9.858, 0.992], [0.002, 5.667, 4.833], [0.023, 7.033, 6.816], [1.996, 8.456, 6.805], [1.956, 9.852, 4.832], [3.997, -0.136, 1.098], [3.972, 1.463, 2.87], [6.001, 2.823, 2.911], [6.016, 4.285, 0.995], [3.838, -0.012, 4.703], [3.983, 1.46, 6.816], [6.134, 2.937, 6.793], [6.017, 4.287, 4.827], [3.975, 5.614, 0.973], [3.97, 7.031, 2.894], [6.011, 8.312, 2.792], [6.021, 9.851, 0.999], [3.995, 5.64, 4.855], [3.97, 7.032, 6.818], [5.991, 8.34, 6.93], [6.012, 9.876, 4.844]]}}, "second_layer": {"material": "Si0.0625Ge0.9375", "cell": "one special quasirandom structure of 32 atoms", "unstrained_a_by_Vegards_law_A": 5.637, "mean_strain_in_plane_percent": 0.23, "strain_along_growth_axis_percent": -0.13, "mean_tensile_stress_in_plane_GPa": 0.5, "mean_bond_lengths_A": {"Ge–Ge": 2.448, "Si–Ge": 2.41}, "band_gap_eV": {"HSE06": 0.823, "HSE06 with spin–orbit coupling": 0.74}, "HSE06_valleys_above_conduction_edge_eV": {"L": [0.0, 0.0, 0.04, 0.04], "Δ": [0.2, 0.2, 0.21], "Γ": [0.2], "X": [0.38, 0.35, 0.35]}, "splitting_of_top_two_valence_bands_from_its_parents_under_this_strain_eV": 0.018, "small_cells_own_highest_level_above_the_valence_edge_eV": 0.002, "structure_before_relaxing": {"cell_A": [[7.99, 0.0, 0.0], [0.0, 11.3, 0.0], [0.0, 0.0, 7.961]], "symbols": ["Ge", "Si", "Ge", "Ge", "Ge", "Ge", "Ge", "Ge", "Ge", "Ge", "Ge", "Ge", "Ge", "Ge", "Ge", "Si", "Ge", "Ge", "Ge", "Ge", "Ge", "Ge", "Ge", "Ge", "Ge", "Ge", "Ge", "Ge", "Ge", "Ge", "Ge", "Ge"], "positions_A": [[0.0, 0.0, 0.995], [0.0, 1.412, 2.985], [1.998, 2.825, 2.985], [1.998, 4.238, 0.995], [0.0, 0.0, 4.976], [0.0, 1.412, 6.966], [1.998, 2.825, 6.966], [1.998, 4.238, 4.976], [0.0, 5.65, 0.995], [0.0, 7.062, 2.985], [1.998, 8.475, 2.985], [1.998, 9.888, 0.995], [0.0, 5.65, 4.976], [0.0, 7.062, 6.966], [1.998, 8.475, 6.966], [1.998, 9.888, 4.976], [3.995, 0.0, 0.995], [3.995, 1.412, 2.985], [5.993, 2.825, 2.985], [5.993, 4.238, 0.995], [3.995, 0.0, 4.976], [3.995, 1.412, 6.966], [5.993, 2.825, 6.966], [5.993, 4.238, 4.976], [3.995, 5.65, 0.995], [3.995, 7.062, 2.985], [5.993, 8.475, 2.985], [5.993, 9.888, 0.995], [3.995, 5.65, 4.976], [3.995, 7.062, 6.966], [5.993, 8.475, 6.966], [5.993, 9.888, 4.976]]}, "structure_after_relaxing": {"cell_A": [[7.99, 0.0, 0.0], [0.0, 11.3, 0.0], [0.0, 0.0, 7.962]], "symbols": ["Ge", "Si", "Ge", "Ge", "Ge", "Ge", "Ge", "Ge", "Ge", "Ge", "Ge", "Ge", "Ge", "Ge", "Ge", "Si", "Ge", "Ge", "Ge", "Ge", "Ge", "Ge", "Ge", "Ge", "Ge", "Ge", "Ge", "Ge", "Ge", "Ge", "Ge", "Ge"], "positions_A": [[0.001, 0.022, 1.023], [0.004, 1.407, 2.99], [1.97, 2.801, 2.986], [1.993, 4.232, 1.0], [0.028, -0.001, 4.949], [0.005, 1.407, 6.962], [1.997, 2.824, 6.967], [1.993, 4.232, 4.972], [0.005, 5.656, 0.995], [0.005, 7.07, 2.99], [1.998, 8.497, 3.013], [1.993, 9.895, 0.999], [-0.0, 5.649, 4.976], [0.005, 7.071, 6.962], [1.993, 8.503, 6.939], [1.994, 9.895, 4.971], [3.995, -0.002, 0.996], [3.99, 1.407, 2.99], [6.02, 2.794, 2.99], [5.997, 4.232, 1.0], [3.968, -0.024, 4.975], [3.991, 1.407, 6.962], [5.993, 2.817, 6.962], [5.997, 4.232, 4.972], [3.99, 5.648, 1.0], [3.99, 7.07, 2.99], [5.993, 8.473, 2.986], [5.998, 9.895, 0.999], [3.995, 5.642, 4.972], [3.991, 7.07, 6.962], [5.997, 8.48, 6.966], [5.997, 9.895, 4.972]]}}, "superlattice_before_relaxing": {"cell_A": [[7.99, 0.0, 0.0], [0.0, 11.3, 0.0], [0.0, 0.0, 31.455]], "symbols": ["Al", "P", "Al", "P", "Al", "P", "Al", "P", "Al", "P", "Al", "P", "Al", "P", "Al", "P", "Al", "P", "Al", "P", "Al", "Sb", "Al", "P", "Al", "P", "Al", "P", "Al", "P", "Al", "Sb", "Al", "P", "Al", "P", "Al", "P", "Al", "P", "Al", "P", "Al", "P", "Al", "P", "Al", "P", "Al", "P", "Al", "P", "Al", "Sb", "Al", "P", "Al", "P", "Al", "P", "Al", "P", "Al", "Sb", "Ge", "Si", "Ge", "Ge", "Ge", "Ge", "Ge", "Ge", "Ge", "Ge", "Ge", "Ge", "Ge", "Ge", "Ge", "Si", "Ge", "Ge", "Ge", "Ge", "Ge", "Ge", "Ge", "Ge", "Ge", "Ge", "Ge", "Ge", "Ge", "Ge", "Ge", "Ge", "Ge", "Si", "Ge", "Ge", "Ge", "Ge", "Ge", "Ge", "Ge", "Ge", "Ge", "Ge", "Ge", "Ge", "Ge", "Si", "Ge", "Ge", "Ge", "Ge", "Ge", "Ge", "Ge", "Ge", "Ge", "Ge", "Ge", "Ge", "Ge", "Ge", "Ge", "Ge"], "positions_A": [[0.01, 11.29, 0.982], [0.024, 1.463, 2.888], [1.991, 2.849, 2.888], [1.976, 4.292, 0.998], [0.133, 0.115, 4.852], [0.029, 1.464, 6.826], [1.871, 2.967, 6.814], [1.977, 4.287, 4.827], [0.02, 5.64, 0.992], [0.024, 7.035, 2.892], [1.973, 8.43, 2.904], [1.976, 9.858, 0.992], [0.002, 5.667, 4.833], [0.023, 7.033, 6.816], [1.996, 8.456, 6.805], [1.956, 9.852, 4.832], [3.997, 11.164, 1.098], [3.972, 1.463, 2.87], [6.001, 2.823, 2.911], [6.016, 4.285, 0.995], [3.838, 11.288, 4.703], [3.983, 1.46, 6.816], [6.134, 2.937, 6.793], [6.017, 4.287, 4.827], [3.975, 5.614, 0.973], [3.97, 7.031, 2.894], [6.011, 8.312, 2.792], [6.021, 9.851, 0.999], [3.995, 5.64, 4.855], [3.97, 7.032, 6.818], [5.991, 8.34, 6.93], [6.012, 9.876, 4.844], [0.01, 11.29, 8.748], [0.024, 1.463, 10.654], [1.991, 2.849, 10.654], [1.976, 4.292, 8.764], [0.133, 0.115, 12.618], [0.029, 1.464, 14.592], [1.871, 2.967, 14.581], [1.977, 4.287, 12.593], [0.02, 5.64, 8.758], [0.024, 7.035, 10.659], [1.973, 8.43, 10.67], [1.976, 9.858, 8.758], [0.002, 5.667, 12.599], [0.023, 7.033, 14.582], [1.996, 8.456, 14.571], [1.956, 9.852, 12.598], [3.997, 11.164, 8.864], [3.972, 1.463, 10.636], [6.001, 2.823, 10.677], [6.016, 4.285, 8.761], [3.838, 11.288, 12.469], [3.983, 1.46, 14.582], [6.134, 2.937, 14.559], [6.017, 4.287, 12.593], [3.975, 5.614, 8.739], [3.97, 7.031, 10.66], [6.011, 8.312, 10.559], [6.021, 9.851, 8.765], [3.995, 5.64, 12.621], [3.97, 7.032, 14.584], [5.991, 8.34, 14.697], [6.012, 9.876, 12.61], [0.001, 0.022, 16.555], [0.004, 1.407, 18.522], [1.97, 2.801, 18.518], [1.993, 4.232, 16.532], [0.028, 11.299, 20.481], [0.005, 1.407, 22.494], [1.997, 2.824, 22.499], [1.993, 4.232, 20.504], [0.005, 5.656, 16.527], [0.005, 7.07, 18.522], [1.998, 8.497, 18.545], [1.993, 9.895, 16.531], [7.99, 5.649, 20.508], [0.005, 7.071, 22.494], [1.993, 8.503, 22.471], [1.994, 9.895, 20.504], [3.995, 11.298, 16.528], [3.99, 1.407, 18.522], [6.02, 2.794, 18.522], [5.997, 4.232, 16.532], [3.968, 11.276, 20.507], [3.991, 1.407, 22.494], [5.993, 2.817, 22.494], [5.997, 4.232, 20.504], [3.99, 5.648, 16.532], [3.99, 7.07, 18.522], [5.993, 8.473, 18.518], [5.998, 9.895, 16.532], [3.995, 5.642, 20.504], [3.991, 7.07, 22.495], [5.997, 8.48, 22.498], [5.997, 9.895, 20.504], [0.001, 0.022, 24.517], [0.004, 1.407, 26.484], [1.97, 2.801, 26.48], [1.993, 4.232, 24.493], [0.028, 11.299, 28.442], [0.005, 1.407, 30.456], [1.997, 2.824, 30.46], [1.993, 4.232, 28.466], [0.005, 5.656, 24.489], [0.005, 7.07, 26.484], [1.998, 8.497, 26.506], [1.993, 9.895, 24.493], [7.99, 5.649, 28.47], [0.005, 7.071, 30.456], [1.993, 8.503, 30.433], [1.994, 9.895, 28.465], [3.995, 11.298, 24.49], [3.99, 1.407, 26.484], [6.02, 2.794, 26.484], [5.997, 4.232, 24.493], [3.968, 11.276, 28.469], [3.991, 1.407, 30.456], [5.993, 2.817, 30.456], [5.997, 4.232, 28.466], [3.99, 5.648, 24.493], [3.99, 7.07, 26.483], [5.993, 8.473, 26.48], [5.998, 9.895, 24.493], [3.995, 5.642, 28.466], [3.991, 7.07, 30.456], [5.997, 8.48, 30.46], [5.997, 9.895, 28.466]]}, "superlattice_after_relaxing": {"cell_A": [[7.99, 0.0, 0.0], [0.0, 11.3, 0.0], [0.0, 0.0, 31.455]], "symbols": ["Al", "P", "Al", "P", "Al", "P", "Al", "P", "Al", "P", "Al", "P", "Al", "P", "Al", "P", "Al", "P", "Al", "P", "Al", "Sb", "Al", "P", "Al", "P", "Al", "P", "Al", "P", "Al", "Sb", "Al", "P", "Al", "P", "Al", "P", "Al", "P", "Al", "P", "Al", "P", "Al", "P", "Al", "P", "Al", "P", "Al", "P", "Al", "Sb", "Al", "P", "Al", "P", "Al", "P", "Al", "P", "Al", "Sb", "Ge", "Si", "Ge", "Ge", "Ge", "Ge", "Ge", "Ge", "Ge", "Ge", "Ge", "Ge", "Ge", "Ge", "Ge", "Si", "Ge", "Ge", "Ge", "Ge", "Ge", "Ge", "Ge", "Ge", "Ge", "Ge", "Ge", "Ge", "Ge", "Ge", "Ge", "Ge", "Ge", "Si", "Ge", "Ge", "Ge", "Ge", "Ge", "Ge", "Ge", "Ge", "Ge", "Ge", "Ge", "Ge", "Ge", "Si", "Ge", "Ge", "Ge", "Ge", "Ge", "Ge", "Ge", "Ge", "Ge", "Ge", "Ge", "Ge", "Ge", "Ge", "Ge", "Ge"], "positions_A": [[0.001, 11.195, 1.04], [0.026, 1.386, 2.924], [1.993, 2.763, 2.887], [1.999, 4.18, 0.975], [0.135, 0.025, 4.86], [0.028, 1.378, 6.823], [1.871, 2.878, 6.786], [1.974, 4.214, 4.812], [0.009, 5.521, 0.985], [0.025, 6.936, 2.878], [1.982, 8.334, 2.88], [2.0, 9.83, 1.014], [0.001, 5.592, 4.831], [0.022, 6.956, 6.808], [1.996, 8.372, 6.78], [1.954, 9.762, 4.806], [3.995, 11.199, 0.998], [3.968, 1.391, 2.857], [5.996, 2.724, 2.926], [5.988, 4.17, 1.012], [3.837, 11.19, 4.668], [3.984, 1.368, 6.785], [6.134, 2.85, 6.768], [6.019, 4.212, 4.817], [3.983, 5.539, 1.002], [3.966, 6.937, 2.922], [5.999, 8.206, 2.726], [5.99, 9.815, 0.975], [3.995, 5.554, 4.868], [3.971, 6.954, 6.815], [5.991, 8.262, 6.891], [6.017, 9.783, 4.781], [0.009, 11.201, 8.733], [0.022, 1.373, 10.634], [1.991, 2.754, 10.606], [1.977, 4.206, 8.729], [0.134, 0.007, 12.588], [0.035, 1.401, 14.527], [1.85, 2.923, 14.519], [1.979, 4.202, 12.52], [0.018, 5.555, 8.74], [0.022, 6.955, 10.64], [1.976, 8.343, 10.623], [1.976, 9.776, 8.723], [0.003, 5.564, 12.567], [0.025, 6.966, 14.537], [1.994, 8.384, 14.512], [1.959, 9.763, 12.538], [3.996, 11.08, 8.842], [3.973, 1.371, 10.626], [6.0, 2.731, 10.627], [6.015, 4.199, 8.726], [3.835, 11.194, 12.466], [3.979, 1.431, 14.555], [6.156, 2.875, 14.481], [6.015, 4.202, 12.516], [3.976, 5.529, 8.723], [3.971, 6.95, 10.639], [6.008, 8.233, 10.527], [6.02, 9.769, 8.729], [3.995, 5.54, 12.585], [3.97, 6.961, 14.532], [5.993, 8.247, 14.681], [6.007, 9.785, 12.589], [0.007, 0.075, 16.541], [0.003, 1.505, 18.499], [1.971, 2.895, 18.522], [1.96, 4.309, 16.528], [0.027, 11.399, 20.475], [0.006, 1.507, 22.497], [1.998, 2.924, 22.531], [2.0, 4.313, 20.521], [0.012, 5.757, 16.595], [0.003, 7.199, 18.566], [1.99, 8.612, 18.582], [1.975, 9.886, 16.495], [7.993, 5.725, 20.513], [0.007, 7.159, 22.5], [1.992, 8.601, 22.497], [1.998, 10.003, 20.537], [3.999, 11.234, 16.675], [3.996, 1.493, 18.551], [6.022, 2.902, 18.511], [6.033, 4.305, 16.488], [3.967, 11.39, 20.552], [3.99, 1.509, 22.533], [5.992, 2.917, 22.522], [5.993, 4.316, 20.515], [3.984, 5.684, 16.545], [3.996, 7.188, 18.502], [6.004, 8.598, 18.597], [6.025, 9.877, 16.537], [3.995, 5.738, 20.484], [3.99, 7.162, 22.49], [5.999, 8.572, 22.539], [5.992, 10.007, 20.569], [0.001, 0.119, 24.524], [0.005, 1.505, 26.492], [1.969, 2.9, 26.517], [1.992, 4.331, 24.527], [0.029, 11.412, 28.454], [0.0, 1.413, 30.535], [1.997, 2.843, 30.472], [1.992, 4.329, 28.514], [0.006, 5.753, 24.502], [0.006, 7.16, 26.499], [1.997, 8.589, 26.551], [1.992, 9.986, 24.529], [7.992, 5.759, 28.495], [-0.0, 7.1, 30.532], [1.992, 8.547, 30.449], [1.992, 10.001, 28.508], [3.995, 11.39, 24.514], [3.989, 1.505, 26.496], [6.021, 2.893, 26.526], [5.999, 4.331, 24.526], [3.966, 11.387, 28.477], [3.994, 1.417, 30.519], [5.992, 2.849, 30.48], [5.998, 4.333, 28.519], [3.99, 5.746, 24.499], [3.99, 7.159, 26.496], [5.994, 8.564, 26.516], [5.999, 9.985, 24.531], [3.993, 5.749, 28.49], [3.993, 7.103, 30.529], [5.996, 8.532, 30.436], [5.998, 10.006, 28.485]]}, "run_times": ["r²SCAN+rVV10 relaxation of a strained layer in VASP, 2 runs (32 atoms): 1,434 to 1,799 s each on 16 vCPUs (AMD EPYC, Intel Xeon).", "r²SCAN and HSE06 levels of a strained layer in VASP, 2 runs (32 atoms): 561 to 3,511 s each on 16 vCPUs (AMD EPYC, Intel Xeon).", "r²SCAN levels of a strained layer, without and with spin–orbit coupling, in VASP, 2 runs (32 atoms): 944 to 1,234 s each on 16 vCPUs (AMD EPYC, Intel Xeon).", "r²SCAN relaxation of the superlattice in VASP (128 atoms): 1,835 s on 60 vCPUs (AMD EPYC)."]}